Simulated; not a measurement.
{"formula": "Na3ErV2O8", "space_group": "P2_1/c", "property": "shifts of the vibrations at Γ with pressure", "method": {"name": "harmonic modes at Γ, from force constants by perturbation theory in r²SCAN, in cells with 2% less and more volume, with the shape and atoms relaxed", "program": "Our DFT code, with our own scripts for the modes and their slopes", "known_error": "In our tests on 14 insulators without moments, half of 62 measured slopes, all under 10 cm⁻¹ per GPa, were met within 0.4, and nine in ten within 1.1."}, "notes": ["A Grüneisen parameter is −d ln ν/d ln V, and a slope is that times the frequency over the bulk modulus, both at zero pressure and 0 K.", "A line whose frequency is imaginary or zero is given no shift.", "In our tests, two codes' Grüneisen parameters differed by up to 0.15 for lines above 170 cm⁻¹, and mostly by up to 0.4 for those from 90 to 150, and none under 90 was compared. For a line near 90 cm⁻¹ that pressure softens fast, they were −5.9 and −4.4.", "Polar modes are taken at their transverse frequencies.", "The cell's angles change too, so the axes' changes needn't add up to the volume's.", "A negative frequency is an imaginary one.", "Wavevectors q are in the reciprocal axes of the conventional cell.", "Our tests of these vibrations against measurement had no crystal with a partly filled 4f shell in the core.", "The remaining notes are on the crystal's structure and ground state.", "Er is calculated as trivalent, with its 4f electrons held in the core, so their moment and levels are left out. Its PAW file is pslibrary's, regenerated with an added f projector that was set by agreement with VASP.", "The gap in r²SCAN is usually too narrow, but the 4f levels that are left out, above all Pr's and Tb's, can really lie inside a wide gap, and make the real one narrower still."], "caution": "Some of these results are doubtful; see the notes after them.", "structure": {"cell": {"a": 5.466, "b": 9.702, "c": 8.77, "beta": 125.48}, "sites": [["Na", "2a", 0, 0, 0], ["Na", "4e", 0.3013, 0.1416, 0.793], ["Er", "2d", 0.5, 0, 0.5], ["V", "4e", 0.2063, 0.6824, 0.2227], ["O", "4e", 0.1373, 0.1309, 0.4705], ["O", "4e", 0.1957, 0.6418, 0.758], ["O", "4e", 0.2658, 0.5986, 0.4064], ["O", "4e", 0.4897, 0.6379, 0.199]], "relaxed_in": "r²SCAN", "starting_structure": "a calculated one from the Materials Project"}, "values": {"highest_mode_slope_cm-1_per_GPa": 5.0, "highest_mode_gruneisen_parameter": 0.32, "least_gruneisen_parameter_of_modes_from_50_cm-1": -1.0, "modes": [{"frequency_cm-1": -25, "symmetry": "Au", "allowed_in": "infrared", "gruneisen_parameter": null, "slope_cm-1_per_GPa": null, "kinetic_energy_and_motion": "Na 90%"}, {"frequency_cm-1": -11, "symmetry": "Bu", "allowed_in": "infrared", "gruneisen_parameter": null, "slope_cm-1_per_GPa": null, "kinetic_energy_and_motion": "Na 85%"}, {"frequency_cm-1": 64, "symmetry": "Au", "allowed_in": "infrared", "gruneisen_parameter": -0.1, "slope_cm-1_per_GPa": -0.1, "kinetic_energy_and_motion": "Er 42%, O 32%, V 15%"}, {"frequency_cm-1": 79, "symmetry": "Au", "allowed_in": "infrared", "gruneisen_parameter": -1.0, "slope_cm-1_per_GPa": -1.3, "kinetic_energy_and_motion": "Er 41%, O 37%, Na 19%"}, {"frequency_cm-1": 82, "symmetry": "Bu", "allowed_in": "infrared", "gruneisen_parameter": 0.0, "slope_cm-1_per_GPa": -0.1, "kinetic_energy_and_motion": "O 60%, Na 18%"}, {"frequency_cm-1": 84, "symmetry": "Au", "allowed_in": "infrared", "gruneisen_parameter": -0.1, "slope_cm-1_per_GPa": -0.2, "kinetic_energy_and_motion": "O 52%, Na 21%, Er 17%"}, {"frequency_cm-1": 88, "symmetry": "Ag", "allowed_in": "Raman", "gruneisen_parameter": 0.3, "slope_cm-1_per_GPa": 0.4, "kinetic_energy_and_motion": "O 45%, V 30%, Na 25%; shifts VO₄ groups"}, {"frequency_cm-1": 89, "symmetry": "Bu", "allowed_in": "infrared", "gruneisen_parameter": -0.1, "slope_cm-1_per_GPa": -0.1, "kinetic_energy_and_motion": "Er 50%, Na 23%, O 22%"}, {"frequency_cm-1": 92, "symmetry": "Bg", "allowed_in": "Raman", "gruneisen_parameter": -0.4, "slope_cm-1_per_GPa": -0.6, "kinetic_energy_and_motion": "O 44%, Na 31%, V 25%"}, {"frequency_cm-1": 108, "symmetry": "Au", "allowed_in": "infrared", "gruneisen_parameter": 0.0, "slope_cm-1_per_GPa": 0.0, "kinetic_energy_and_motion": "Er 30%, O 28%, V 27%"}, {"frequency_cm-1": 122, "symmetry": "Ag", "allowed_in": "Raman", "gruneisen_parameter": 2.0, "slope_cm-1_per_GPa": 4.0, "kinetic_energy_and_motion": "Na 38%, O 36%, V 26%"}, {"frequency_cm-1": 131, "symmetry": "Bu", "allowed_in": "infrared", "gruneisen_parameter": -0.2, "slope_cm-1_per_GPa": -0.5, "kinetic_energy_and_motion": "Er 45%, O 43%"}, {"frequency_cm-1": 134, "symmetry": "Ag", "allowed_in": "Raman", "gruneisen_parameter": 0.9, "slope_cm-1_per_GPa": 2.1, "kinetic_energy_and_motion": "Na 45%, O 34%, V 21%"}, {"frequency_cm-1": 135, "symmetry": "Au", "allowed_in": "infrared", "gruneisen_parameter": 1.5, "slope_cm-1_per_GPa": 3.2, "kinetic_energy_and_motion": "Er 39%, Na 28%, O 23%"}, {"frequency_cm-1": 141, "symmetry": "Au", "allowed_in": "infrared", "gruneisen_parameter": 1.8, "slope_cm-1_per_GPa": 4.0, "kinetic_energy_and_motion": "Na 56%, O 25%, Er 15%"}, {"frequency_cm-1": 141, "symmetry": "Bg", "allowed_in": "Raman", "gruneisen_parameter": 0.7, "slope_cm-1_per_GPa": 1.5, "kinetic_energy_and_motion": "O 53%, Na 46%"}, {"frequency_cm-1": 145, "symmetry": "Bu", "allowed_in": "infrared", "gruneisen_parameter": 1.8, "slope_cm-1_per_GPa": 4.1, "kinetic_energy_and_motion": "O 41%, Na 38%"}, {"frequency_cm-1": 147, "symmetry": "Bg", "allowed_in": "Raman", "gruneisen_parameter": 2.9, "slope_cm-1_per_GPa": 7.0, "kinetic_energy_and_motion": "Na 59%, O 23%, V 18%"}, {"frequency_cm-1": 151, "symmetry": "Ag", "allowed_in": "Raman", "gruneisen_parameter": 3.1, "slope_cm-1_per_GPa": 7.6, "kinetic_energy_and_motion": "Na 55%, O 33%"}, {"frequency_cm-1": 156, "symmetry": "Bu", "allowed_in": "infrared", "gruneisen_parameter": 0.7, "slope_cm-1_per_GPa": 1.7, "kinetic_energy_and_motion": "Er 54%, O 24%"}, {"frequency_cm-1": 160, "symmetry": "Bg", "allowed_in": "Raman", "gruneisen_parameter": 3.0, "slope_cm-1_per_GPa": 7.6, "kinetic_energy_and_motion": "O 53%, Na 28%, V 19%"}, {"frequency_cm-1": 163, "symmetry": "Bu", "allowed_in": "infrared", "gruneisen_parameter": 2.6, "slope_cm-1_per_GPa": 6.8, "kinetic_energy_and_motion": "Na 68%, O 23%"}, {"frequency_cm-1": 171, "symmetry": "Au", "allowed_in": "infrared", "gruneisen_parameter": 1.02, "slope_cm-1_per_GPa": 2.8, "kinetic_energy_and_motion": "O 45%, Na 31%, Er 17%"}, {"frequency_cm-1": 174, "symmetry": "Bg", "allowed_in": "Raman", "gruneisen_parameter": 1.84, "slope_cm-1_per_GPa": 5.2, "kinetic_energy_and_motion": "O 51%, Na 30%, V 19%"}, {"frequency_cm-1": 178, "symmetry": "Au", "allowed_in": "infrared", "gruneisen_parameter": 1.81, "slope_cm-1_per_GPa": 5.2, "kinetic_energy_and_motion": "Na 71%"}, {"frequency_cm-1": 183, "symmetry": "Ag", "allowed_in": "Raman", "gruneisen_parameter": 3.33, "slope_cm-1_per_GPa": 9.8, "kinetic_energy_and_motion": "Na 57%, O 28%, V 15%"}, {"frequency_cm-1": 194, "symmetry": "Bu", "allowed_in": "infrared", "gruneisen_parameter": 2.17, "slope_cm-1_per_GPa": 6.8, "kinetic_energy_and_motion": "Na 70%"}, {"frequency_cm-1": 194, "symmetry": "Bg", "allowed_in": "Raman", "gruneisen_parameter": 2.02, "slope_cm-1_per_GPa": 6.3, "kinetic_energy_and_motion": "Na 46%, O 28%, V 26%"}, {"frequency_cm-1": 199, "symmetry": "Ag", "allowed_in": "Raman", "gruneisen_parameter": 2.33, "slope_cm-1_per_GPa": 7.5, "kinetic_energy_and_motion": "O 57%, Na 39%"}, {"frequency_cm-1": 202, "symmetry": "Au", "allowed_in": "infrared", "gruneisen_parameter": 2.25, "slope_cm-1_per_GPa": 7.3, "kinetic_energy_and_motion": "O 64%, Na 21%"}, {"frequency_cm-1": 205, "symmetry": "Bu", "allowed_in": "infrared", "gruneisen_parameter": 3.38, "slope_cm-1_per_GPa": 11.2, "kinetic_energy_and_motion": "Na 48%, O 37%"}, {"frequency_cm-1": 215, "symmetry": "Bg", "allowed_in": "Raman", "gruneisen_parameter": 2.68, "slope_cm-1_per_GPa": 9.3, "kinetic_energy_and_motion": "O 51%, Na 34%"}, {"frequency_cm-1": 216, "symmetry": "Au", "allowed_in": "infrared", "gruneisen_parameter": 2.58, "slope_cm-1_per_GPa": 9.0, "kinetic_energy_and_motion": "Na 38%, O 34%"}, {"frequency_cm-1": 218, "symmetry": "Bu", "allowed_in": "infrared", "gruneisen_parameter": 1.47, "slope_cm-1_per_GPa": 5.2, "kinetic_energy_and_motion": "O 57%, Na 23%"}, {"frequency_cm-1": 227, "symmetry": "Ag", "allowed_in": "Raman", "gruneisen_parameter": 2.36, "slope_cm-1_per_GPa": 8.7, "kinetic_energy_and_motion": "O 57%, Na 27%, V 16%"}, {"frequency_cm-1": 234, "symmetry": "Bg", "allowed_in": "Raman", "gruneisen_parameter": 2.56, "slope_cm-1_per_GPa": 9.7, "kinetic_energy_and_motion": "O 70%, Na 20%"}, {"frequency_cm-1": 239, "symmetry": "Ag", "allowed_in": "Raman", "gruneisen_parameter": 1.52, "slope_cm-1_per_GPa": 5.8, "kinetic_energy_and_motion": "O 87%; turns VO₄ groups"}, {"frequency_cm-1": 241, "symmetry": "Bu", "allowed_in": "infrared", "gruneisen_parameter": 1.73, "slope_cm-1_per_GPa": 6.7, "kinetic_energy_and_motion": "Na 77%, O 17%"}, {"frequency_cm-1": 246, "symmetry": "Au", "allowed_in": "infrared", "gruneisen_parameter": 2.08, "slope_cm-1_per_GPa": 8.3, "kinetic_energy_and_motion": "Na 55%, O 34%"}, {"frequency_cm-1": 255, "symmetry": "Bu", "allowed_in": "infrared", "gruneisen_parameter": 1.39, "slope_cm-1_per_GPa": 5.7, "kinetic_energy_and_motion": "O 42%, Na 24%, V 18%"}, {"frequency_cm-1": 269, "symmetry": "Au", "allowed_in": "infrared", "gruneisen_parameter": 1.66, "slope_cm-1_per_GPa": 7.2, "kinetic_energy_and_motion": "Na 66%, O 29%"}, {"frequency_cm-1": 276, "symmetry": "Au", "allowed_in": "infrared", "gruneisen_parameter": 1.5, "slope_cm-1_per_GPa": 6.7, "kinetic_energy_and_motion": "O 46%, Na 38%"}, {"frequency_cm-1": 277, "symmetry": "Ag", "allowed_in": "Raman", "gruneisen_parameter": 1.3, "slope_cm-1_per_GPa": 5.8, "kinetic_energy_and_motion": "O 80%, V 17%; turns VO₄ groups"}, {"frequency_cm-1": 287, "symmetry": "Bu", "allowed_in": "infrared", "gruneisen_parameter": 1.65, "slope_cm-1_per_GPa": 7.6, "kinetic_energy_and_motion": "Na 55%, O 42%"}, {"frequency_cm-1": 291, "symmetry": "Bg", "allowed_in": "Raman", "gruneisen_parameter": 0.5, "slope_cm-1_per_GPa": 2.3, "kinetic_energy_and_motion": "O 74%, V 22%"}, {"frequency_cm-1": 334, "symmetry": "Ag", "allowed_in": "Raman", "gruneisen_parameter": 0.63, "slope_cm-1_per_GPa": 3.4, "kinetic_energy_and_motion": "O 88%; bends VO₄ groups"}, {"frequency_cm-1": 347, "symmetry": "Au", "allowed_in": "infrared", "gruneisen_parameter": 0.93, "slope_cm-1_per_GPa": 5.2, "kinetic_energy_and_motion": "O 74%, Na 16%; bends VO₄ groups"}, {"frequency_cm-1": 354, "symmetry": "Bu", "allowed_in": "infrared", "gruneisen_parameter": 0.68, "slope_cm-1_per_GPa": 3.9, "kinetic_energy_and_motion": "O 79%; bends VO₄ groups"}, {"frequency_cm-1": 357, "symmetry": "Bg", "allowed_in": "Raman", "gruneisen_parameter": 0.7, "slope_cm-1_per_GPa": 4.0, "kinetic_energy_and_motion": "O 90%; bends VO₄ groups"}, {"frequency_cm-1": 372, "symmetry": "Au", "allowed_in": "infrared", "gruneisen_parameter": 0.59, "slope_cm-1_per_GPa": 3.6, "kinetic_energy_and_motion": "O 81%, V 17%; bends VO₄ groups"}, {"frequency_cm-1": 373, "symmetry": "Bg", "allowed_in": "Raman", "gruneisen_parameter": 0.46, "slope_cm-1_per_GPa": 2.7, "kinetic_energy_and_motion": "O 89%; bends VO₄ groups"}, {"frequency_cm-1": 376, "symmetry": "Au", "allowed_in": "infrared", "gruneisen_parameter": 0.52, "slope_cm-1_per_GPa": 3.2, "kinetic_energy_and_motion": "O 82%; bends VO₄ groups"}, {"frequency_cm-1": 377, "symmetry": "Bu", "allowed_in": "infrared", "gruneisen_parameter": 0.87, "slope_cm-1_per_GPa": 5.3, "kinetic_energy_and_motion": "O 93%; bends VO₄ groups"}, {"frequency_cm-1": 384, "symmetry": "Bu", "allowed_in": "infrared", "gruneisen_parameter": 0.63, "slope_cm-1_per_GPa": 3.9, "kinetic_energy_and_motion": "O 83%; bends VO₄ groups"}, {"frequency_cm-1": 390, "symmetry": "Ag", "allowed_in": "Raman", "gruneisen_parameter": 0.42, "slope_cm-1_per_GPa": 2.7, "kinetic_energy_and_motion": "O 88%; bends VO₄ groups"}, {"frequency_cm-1": 394, "symmetry": "Bg", "allowed_in": "Raman", "gruneisen_parameter": 0.69, "slope_cm-1_per_GPa": 4.4, "kinetic_energy_and_motion": "O 93%; bends VO₄ groups"}, {"frequency_cm-1": 401, "symmetry": "Ag", "allowed_in": "Raman", "gruneisen_parameter": 0.76, "slope_cm-1_per_GPa": 4.9, "kinetic_energy_and_motion": "O 92%; bends VO₄ groups"}, {"frequency_cm-1": 408, "symmetry": "Au", "allowed_in": "infrared", "gruneisen_parameter": 0.78, "slope_cm-1_per_GPa": 5.1, "kinetic_energy_and_motion": "O 90%; bends VO₄ groups"}, {"frequency_cm-1": 409, "symmetry": "Bu", "allowed_in": "infrared", "gruneisen_parameter": 0.57, "slope_cm-1_per_GPa": 3.8, "kinetic_energy_and_motion": "O 79%, V 18%; bends VO₄ groups"}, {"frequency_cm-1": 420, "symmetry": "Au", "allowed_in": "infrared", "gruneisen_parameter": 0.69, "slope_cm-1_per_GPa": 4.7, "kinetic_energy_and_motion": "O 87%; bends VO₄ groups"}, {"frequency_cm-1": 423, "symmetry": "Ag", "allowed_in": "Raman", "gruneisen_parameter": 0.55, "slope_cm-1_per_GPa": 3.8, "kinetic_energy_and_motion": "O 83%, V 16%; bends VO₄ groups"}, {"frequency_cm-1": 426, "symmetry": "Bg", "allowed_in": "Raman", "gruneisen_parameter": 0.72, "slope_cm-1_per_GPa": 5.0, "kinetic_energy_and_motion": "O 93%; bends VO₄ groups"}, {"frequency_cm-1": 429, "symmetry": "Bu", "allowed_in": "infrared", "gruneisen_parameter": 0.66, "slope_cm-1_per_GPa": 4.5, "kinetic_energy_and_motion": "O 83%; bends VO₄ groups"}, {"frequency_cm-1": 433, "symmetry": "Bg", "allowed_in": "Raman", "gruneisen_parameter": 0.71, "slope_cm-1_per_GPa": 4.9, "kinetic_energy_and_motion": "O 81%, V 19%; bends VO₄ groups"}, {"frequency_cm-1": 439, "symmetry": "Ag", "allowed_in": "Raman", "gruneisen_parameter": 0.66, "slope_cm-1_per_GPa": 4.7, "kinetic_energy_and_motion": "O 87%; bends VO₄ groups"}, {"frequency_cm-1": 756, "symmetry": "Au", "allowed_in": "infrared", "gruneisen_parameter": 0.41, "slope_cm-1_per_GPa": 5.0, "kinetic_energy_and_motion": "O 62%, V 38%; stretches V–O antisymmetrically"}, {"frequency_cm-1": 758, "symmetry": "Bu", "allowed_in": "infrared", "gruneisen_parameter": 0.36, "slope_cm-1_per_GPa": 4.4, "kinetic_energy_and_motion": "O 67%, V 33%; stretches V–O antisymmetrically"}, {"frequency_cm-1": 763, "symmetry": "Ag", "allowed_in": "Raman", "gruneisen_parameter": 0.42, "slope_cm-1_per_GPa": 5.1, "kinetic_energy_and_motion": "O 65%, V 35%; stretches V–O antisymmetrically"}, {"frequency_cm-1": 775, "symmetry": "Bu", "allowed_in": "infrared", "gruneisen_parameter": 0.36, "slope_cm-1_per_GPa": 4.5, "kinetic_energy_and_motion": "O 65%, V 34%; stretches V–O antisymmetrically"}, {"frequency_cm-1": 782, "symmetry": "Au", "allowed_in": "infrared", "gruneisen_parameter": 0.35, "slope_cm-1_per_GPa": 4.4, "kinetic_energy_and_motion": "O 72%, V 28%; stretches V–O antisymmetrically"}, {"frequency_cm-1": 783, "symmetry": "Ag", "allowed_in": "Raman", "gruneisen_parameter": 0.45, "slope_cm-1_per_GPa": 5.7, "kinetic_energy_and_motion": "O 68%, V 32%; stretches V–O antisymmetrically"}, {"frequency_cm-1": 790, "symmetry": "Bg", "allowed_in": "Raman", "gruneisen_parameter": 0.38, "slope_cm-1_per_GPa": 4.8, "kinetic_energy_and_motion": "O 68%, V 32%; stretches V–O antisymmetrically"}, {"frequency_cm-1": 820, "symmetry": "Bu", "allowed_in": "infrared", "gruneisen_parameter": 0.38, "slope_cm-1_per_GPa": 5.0, "kinetic_energy_and_motion": "O 82%, V 18%; stretches V–O"}, {"frequency_cm-1": 829, "symmetry": "Au", "allowed_in": "infrared", "gruneisen_parameter": 0.37, "slope_cm-1_per_GPa": 4.9, "kinetic_energy_and_motion": "O 77%, V 22%; stretches V–O"}, {"frequency_cm-1": 844, "symmetry": "Bg", "allowed_in": "Raman", "gruneisen_parameter": 0.36, "slope_cm-1_per_GPa": 4.9, "kinetic_energy_and_motion": "O 91%; stretches V–O"}, {"frequency_cm-1": 856, "symmetry": "Ag", "allowed_in": "Raman", "gruneisen_parameter": 0.27, "slope_cm-1_per_GPa": 3.7, "kinetic_energy_and_motion": "O 91%; stretches V–O"}, {"frequency_cm-1": 905, "symmetry": "Bg", "allowed_in": "Raman", "gruneisen_parameter": 0.32, "slope_cm-1_per_GPa": 4.6, "kinetic_energy_and_motion": "O 71%, V 28%; stretches V–O antisymmetrically"}, {"frequency_cm-1": 917, "symmetry": "Bu", "allowed_in": "infrared", "gruneisen_parameter": 0.32, "slope_cm-1_per_GPa": 4.8, "kinetic_energy_and_motion": "O 83%, V 16%; stretches V–O"}, {"frequency_cm-1": 927, "symmetry": "Au", "allowed_in": "infrared", "gruneisen_parameter": 0.33, "slope_cm-1_per_GPa": 5.0, "kinetic_energy_and_motion": "O 81%, V 19%; stretches V–O"}, {"frequency_cm-1": 930, "symmetry": "Ag", "allowed_in": "Raman", "gruneisen_parameter": 0.33, "slope_cm-1_per_GPa": 4.9, "kinetic_energy_and_motion": "O 78%, V 22%; stretches V–O"}, {"frequency_cm-1": 959, "symmetry": "Bg", "allowed_in": "Raman", "gruneisen_parameter": 0.32, "slope_cm-1_per_GPa": 5.0, "kinetic_energy_and_motion": "O 75%, V 25%; stretches V–O antisymmetrically"}], "bulk_modulus_GPa": 62, "percent_change_of_axes_for_1_percent_of_volume": {"a": 0.43, "b": 0.13, "c": 0.33}}, "ground_state": {"method": "r²SCAN", "program": "our DFT code", "energy_above_hull_meV_per_atom": 0, "magnetic_order_without_4f_moments": "none"}, "notes_on_the_results": {"notes": ["The lowest frequency is too near zero to tell whether the crystal would distort, since for such a vibration a real one under 60 cm⁻¹ can't be told from an imaginary one.", "Its harmonic spectrum, by frozen waves, has a mode of 35i cm⁻¹ at q = (1/2, 1/2, 1/2), so the crystal may distort at 0 K, and all of this is for the undistorted structure."]}, "run_times": {"this_property": ["Our DFT code, r²SCAN relaxation in a fixed cell, 9 runs (28 atoms, 108 k-points): from 12 s (2 steps) to 86 s (5 steps) on 16 vCPUs, summing to 6.4 min.", "Our DFT code, r²SCAN DFPT Γ-point phonons with their ground state, 3 runs (28 atoms, 36 k-points): 11 to 34 min each on 16 vCPUs, summing to 71 min.", "Together these used 21 vCPU-hours."]}}